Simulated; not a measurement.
{"formula": "Zr5Co3", "space_group": "P6_3/mcm", "property": "relaxed structure and formation energy", "method": {"name": "r²SCAN", "program": "dft", "known_error": "On magnetic metals in our tests, it missed measured formation enthalpies by 0.08 eV per atom and volumes by 2% on average. Its competing phases and elements may have used any of our builds. Put on one zero, their energies agreed within 0.13 meV per atom in nine of ten, but about one magnetic run in fifty ended in another state."}, "notes": ["A learned potential took the relaxation's first steps, and DFT finished it. No distortion of lower symmetry was looked for, except any that an order of spins or orbitals brings, so the crystal may be unstable against one.", "The hull is built from a list of measured and predicted phases of these elements, in the same method. Most of those were relaxed by a learned potential and then loosely by DFT, which in a few left the potential's cell as it was.", "In our tests the cohesive energies of 22 transition metals missed by 0.4 eV per atom on average, and a compound carries its elements' errors in proportion.", "The states at the Fermi level are averaged over about 0.1 eV.", "A label such as Zr1 counts that element's sites, in the structure's order.", "The formation energy is relative to ω-Zr (lower in r²SCAN than its usual form) and ferromagnetic fcc Co (lower in r²SCAN than its usual form).", "Our list of phases has no other structure of this formula, so none was compared.", "r²SCAN puts the magnetic metals Cr, Fe and Co too low in energy beside many of their compounds, so one that has been made can seem unstable, most of all where that element is among its competing phases. In our tests, the formation energies of CoSb, Co₂P, Zr₂Co, HfCo₂, FeGe, FeSi and Cr₃Si lay about 0.1 to 0.2 eV per atom above measured ones, but those of Pt's alloys with Cr or Fe (CrPt₃, FePt, FePt₃ and Fe₃Pt) lay about as far below.", "r²SCAN can give a metal moments that are too large, or that the real one lacks, and can choose the wrong order."], "caution": "Some of these results are doubtful; see the notes after them.", "structure": {"cell": {"a": 7.649, "c": 5.66}, "sites": [["Zr", "4d", "1/3", "2/3", 0], ["Zr", "6g", 0.2427, 0, 0.25], ["Co", "6g", 0.6001, 0, 0.25]], "relaxed_in": "r²SCAN", "before_relaxation": {"source": "a calculated one from the Alexandria database", "space_group": "P6_3/mcm", "cell": {"a": 7.706, "c": 5.593}, "sites": [["Zr", "4d", "1/3", "2/3", 0], ["Zr", "6g", 0.2425, 0, 0.25], ["Co", "6g", 0.6025, 0, 0.25]]}}, "values": {"formation_energy_eV_per_atom": -0.122, "energy_above_hull_meV_per_atom": 116, "cohesive_energy_eV_per_atom": 5.45, "band_gap_eV": 0.0, "states_at_fermi_level_per_eV_per_atom": 0.79, "unenhanced_sommerfeld_coefficient_mJ_per_K2_per_mol_of_atoms": 1.86, "density_g_per_cm3": 7.33, "volume_Å3_per_atom": 17.92, "magnetic_order": "antiferromagnetic", "kind_of_order_is_decided_in_this_method": true, "net_moment_μB_per_formula_unit": 0.0, "dimensions_of_bonding": 3, "is_polar": false, "nearest_neighbours_Å": {"Zr–Co": 2.67}, "neighbours": {"Zr1": "6 Co at 2.73 Å and 8 Zr (2 at 2.83 and 6 at 3.28 Å)", "Zr2": "5 Co (2 at 2.67, 1 at 2.73 and 2 at 3.07 Å) and 10 Zr (2 at 3.22, 4 at 3.28 and 4 at 3.38 Å)", "Co": "9 Zr (2 at 2.67, 5 at 2.73 and 2 at 3.07 Å) and 2 Co at 3.22 Å"}, "lowest_mixture_of_other_formulas": [{"formula": "ZrCo", "space_group": "Pm-3m", "share_of_atoms": 0.75, "formation_energy_eV_per_atom": -0.318, "structure_is_from": "the Materials Project"}, {"formula": "Zr", "share_of_atoms": 0.25}], "energy_above_that_mixture_meV_per_atom": 116}, "notes_on_the_results": {"notes": ["The relaxed crystal is itself among the listed phases, one built by analogy with a form of Zr₅Ir₃.", "In its magnetic order, a distortion strains the crystal by up to 2.0% and shifts atoms by up to 0.05 Å, which is averaged out in the structure that is given."]}, "run_times": {"relaxation_and_ground_state": ["The learned potential PET-OMat, first guess at the structure, which DFT may not use (16 atoms): 12 s on 4 vCPUs (AMD EPYC).", "r²SCAN single point, 10 runs (16 atoms): from 15 s (175 k-points, light settings) to 96 s (175 k-points, spin-polarised, light settings) on 4 vCPUs (Intel Xeon), summing to 7.3 min.", "r²SCAN single point, 14 runs: from 19 s (32 atoms, 126 k-points, light settings) to 2.3 min (32 atoms, 126 k-points, spin-polarised, light settings) on 16 vCPUs (Intel Xeon), summing to 17 min.", "r²SCAN relaxation, 4 runs: from 16 s (16 atoms, 175 k-points, 6 steps) to 5.1 min (32 atoms, 105 k-points, spin-polarised, 7 steps) on 16 vCPUs (Intel Xeon), summing to 7.3 min.", "r²SCAN single point, 2 runs (16 atoms, 175 k-points, spin-polarised, light settings): 3.2 to 5.3 min each on 16 vCPUs (Intel Xeon).", "r²SCAN single point with band energies (32 atoms, 216 k-points, bands at 110 k-points, spin-polarised): 8.6 min on 16 vCPUs (Intel Xeon).", "Together these used 11 vCPU-hours."]}}